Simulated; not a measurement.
{"formula": "Hf2FeB2", "space_group": "P4/mbm", "property": "orbital make-up of the electronic states", "method": {"name": "r²SCAN, with Löwdin's projections of the states", "program": "our DFT code", "known_error": "In our tests on 61 crystals, our DFT code and VASP agreed within 0.05 eV on a centre and 1 point on a share nine times in ten, but another choice of orbitals often changes a share by 10 to 60% of itself, and typically moves a centre by 0.1 eV, or by 0.3 for an early metal's d and 0.7 for a metal's p."}, "notes": ["Our DFT code projects the states on free atoms' orbitals, made orthogonal by Löwdin's method, and our own script averages over energy, so counts and shares are approximate.", "A shell's centre is the mean energy of the middle 80% of its filled states, over all its element's atoms, and its marks are the means around their 10% and 90% points. Its count includes its share of the bonds, so a formally empty shell has one too.", "Energies are from the Fermi level, and states are counted down to −12 eV, or −17 for Hf 5d and B 2p. A shell may have gaps between its marks, so its centre is a mean and needn't be a level. Weight in a distant band can pull a mark far out, and the centre too.", "Densities of states are of both spins, and are converged to about 5%, except beside narrow peaks and in dips. Those at the Fermi level are averaged over about 0.1 eV, so beside a steep edge they take in its tail.", "The rest of the states lies in shells that aren't named, such as most elements' outer s, or in no orbital, as between the atoms. Most metals' empty p shells aren't projected on, so their neighbours' counts and shares take in part of that weight.", "These states are calculated without spin–orbit coupling, which would split Hf 5d.", "The remaining notes are on the crystal's structure and ground state.", "r²SCAN puts the magnetic metals Cr, Fe and Co too low in energy beside many of their compounds, so one that has been made can seem unstable, most of all where that element is among its competing phases.", "r²SCAN can give a metal moments that are too large, or that the real one lacks, and can choose the wrong order."], "structure": {"cell": {"a": 6, "c": 3.39}, "sites": [["Hf", "4g", 0.1825, 0.6825, 0], ["Fe", "2b", 0, 0, 0.5], ["B", "4h", 0.3924, 0.8924, 0.5]], "relaxed_in": "r²SCAN", "starting_structure": "a calculated one from the Alexandria database"}, "values": {"filled_shells": {"Hf 5d": {"electrons_per_atom": 3.0, "centre_eV": -2.86, "lower_mark_eV": -7.0, "upper_mark_eV": -0.8}, "Fe 3d": {"electrons_per_atom": 6.8, "centre_eV": -1.74, "lower_mark_eV": -3.3, "upper_mark_eV": -0.7}, "B 2p": {"electrons_per_atom": 2.6, "centre_eV": -3.16, "lower_mark_eV": -6.7, "upper_mark_eV": -1.2}}, "states_at_the_fermi_level_per_eV_per_atom": 0.32, "mean_states_per_eV_per_atom_in_ranges_from_the_fermi_level": {"−1.5 to 0 eV": 0.69, "−0.3 to 0 eV": 0.37, "0 to 0.3 eV": 0.27, "0 to 1.5 eV": 0.37}, "shares_at_the_fermi_level_percent": {"Hf 5d": 45, "Fe 3d": 34, "B 2p": 13, "the rest": 7}, "states_at_the_fermi_level_per_eV_per_atom_of_its_element": {"Hf 5d": 0.37, "Fe 3d": 0.55, "B 2p": 0.11}}, "ground_state": {"method": "r²SCAN", "program": "our DFT code", "energy_above_hull_meV_per_atom": 70, "magnetic_order": "antiferromagnetic"}, "notes_on_the_results": {"notes": ["Within 1.5 eV of the Fermi level the density of states, per eV and atom and averaged over about 0.1 eV, is highest (1.18) at −1.20 eV. It stays above half of that from −2.93 to −0.78 eV, which reaches beyond those 1.5 eV. Within 1.5 eV of the Fermi level it is lowest (0.22) at +0.25 eV."]}, "run_times": {"this_property": ["Our DFT code, r²SCAN single point with density of states (20 atoms, 275 k-points, 1,216-point k-mesh for the density of states, spin-polarised): 73 s on 16 vCPUs (AMD EPYC)."]}}